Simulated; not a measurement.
{"formula": "Cs3TlTh2Te6", "space_group": "C2/m", "property": "spin–orbit splittings at the band edges", "method": {"name": "r²SCAN with spin–orbit coupling", "program": "dft", "known_error": "In our tests on 11 semiconductors with no atom heavier than tellurium, r²SCAN's split-off energies were typically 5% under the measured ones (in Carrier and Wei, arXiv:cond-mat/0403409), while its gaps are usually too narrow, and its spin splittings have had only one test against measurement (Sakano et al., arXiv:1205.3005)."}, "notes": ["The bands, and so the gap, were made self-consistent with spin–orbit coupling, with no atom moved.", "The crystal has an inversion, which with time reversal keeps every level twofold, so no band's spins are split.", "Coordinates of k are in the reciprocal axes of the conventional cell.", "The remaining notes are on the crystal's structure and ground state.", "Without spin–orbit coupling, a narrow gap in r²SCAN+rVV10 of a compound of Sb, Te, Hg or Tl can be too wide as well as too narrow.", "With spin–orbit coupling a gap in r²SCAN+rVV10 is usually too narrow, so it needn't be nearer the real one than the gap without."], "values": {"r²SCAN_gap_without_the_coupling_eV": 1.14, "r²SCAN_gap_with_the_coupling_eV": 1.03, "valence_top_at": "zone-boundary point k = (0, 0, 0.5)", "conduction_bottom_at": "zone-boundary point k = (1, 0, 0)", "valence_spin_splitting_meV": 0, "valence_spin_splitting_coefficient_α_eV_Å": 0, "conduction_spin_splitting_meV": 0, "conduction_spin_splitting_coefficient_α_eV_Å": 0}, "structure": {"cell": {"a": 22.143, "b": 4.676, "c": 10.467, "beta": 108.08}, "sites": [["Cs", "2a", 0, 0, 0], ["Cs", "4i", 0.3467, 0, 0.6674], ["Tl", "2c", 0, 0, 0.5], ["Th", "4i", 0.3342, 0, 0.1695], ["Te", "4i", 0.17, 0, 0.6328], ["Te", "4i", 0.1797, 0, 0.0502], ["Te", "4i", 0.4751, 0, 0.2517]], "relaxed_in": "r²SCAN+rVV10", "starting_structure": "a calculated one from the Alexandria database"}, "ground_state": {"method": "r²SCAN+rVV10", "program": "dft", "energy_above_hull_meV_per_atom": 9, "magnetic_order": "none"}, "notes_on_the_results": {"notes": ["Without the coupling, neither edge is a threefold level that lies clear of the other bands, so no split-off energy is given."]}, "run_times": {"this_property": ["r²SCAN single point (12 atoms, 20 k-points): 18 s on 4 vCPUs (Intel Xeon).", "r²SCAN single point (12 atoms, 96 k-points): 26 s on 16 vCPUs (Intel Xeon).", "r²SCAN single point with band energies, 2 runs (12 atoms, 20 k-points): 9 s (bands at 53 k-points) and 25 s (bands at 62 k-points) on 16 vCPUs.", "r²SCAN single point with band energies (12 atoms, 20 k-points, bands at 11 k-points): 18 s on 4 vCPUs (Intel Xeon).", "r²SCAN+SOC single point with band energies (12 atoms, 20 k-points, with a search for the band edges over many further k-points): 28 s on 16 vCPUs (Intel Xeon).", "Together these used 26 vCPU-minutes."]}}